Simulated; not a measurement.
{"formula": "Ba2RuOF6", "space_group": "Cc", "property": "Mössbauer parameters", "of": {"nucleus": "99Ru"}, "method": {"name": "r²SCAN", "program": "dft", "known_error": "In our tests its isomer shifts missed 11 measured ones by 0.06 mm/s on average, of a range of 1.9."}, "notes": ["The parameters are for atoms at rest. Velocities are for the γ ray of 89.4 keV. The coupling is eQVzz, for the excited level's tabulated quadrupole moment Q of +231 mb (Stone, IAEA, INDC(NDS)-0833, 2021).", "The isomer shift is against Ru metal, from the density at the nucleus by a straight line that is fitted to the measured shifts of 11 sites. Four of those are complex ions, which we calculated in salts of our own choice. We haven't compared this nucleus's calculated couplings with measured ones."], "caution": "The crystal's structure or ground state is in some doubt; see the notes after the results.", "structure": {"cell": {"a": 11.495, "b": 9.312, "c": 7.135, "beta": 125.66}, "sites": [["Ba", "4a", 0, 0.1204, 0], ["Ba", "4a", 0.2012, 0.3312, 0.6565], ["Ru", "4a", 0.3725, 0.0027, 0.5367], ["O", "4a", 0.3669, 0.0388, 0.7821], ["F", "4a", -0.0027, 0.1537, 0.3674], ["F", "4a", 0.0634, 0.4072, 0.1817], ["F", "4a", 0.1783, 0.09, 0.8711], ["F", "4a", 0.2769, 0.1924, 0.3923], ["F", "4a", 0.3175, 0.4612, 0.0513], ["F", "4a", 0.4708, 0.1799, 0.1883]], "relaxed_in": "r²SCAN", "starting_structure": "a guess, made by putting other elements into another crystal's structure, and relaxing or resizing it with learned potentials"}, "values": {"sites": {"Ru": {"isomer_shift_mm_per_s": -0.36, "quadrupole_coupling_mm_per_s": -0.24, "Vzz_1e21_V_per_m2": -3.05, "asymmetry": 0.71, "Vzz_axis": "at 25° to its shortest bond (to O)"}}}, "ground_state": {"method": "r²SCAN", "program": "dft", "energy_above_hull_meV_per_atom": 6, "magnetic_order": "none"}, "notes_on_the_results": {"notes": ["By Löwdin's projections, Ru's d orbitals hold 6.17 electrons, and dxy + dx²−y² − (dxz + dyz)/2 − dz² is +0.31, with z along the axis of Vzz. These counts move charge from anions to cations, so they compare only between sites with like neighbours, and to about 0.03 electron. A positive imbalance makes Vzz more positive, but uneven p orbitals, which aren't counted, often outweigh it.", "The remaining notes are on the crystal's structure and ground state.", "In r²SCAN, a gap as narrow as this crystal's is often half the real one, or less."]}, "run_times": {"this_property": ["r²SCAN single point with electric field gradients (20 atoms, 120 k-points): 11 s on 16 vCPUs (AMD EPYC).", "r²SCAN single point (20 atoms, 120 k-points): 21 s on 16 vCPUs (AMD EPYC).", "Together these used 8.5 vCPU-minutes."]}}